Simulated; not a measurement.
{"formula": "Li3PuTi2Se6", "space_group": "C2/m", "property": "band gap", "method": {"name": "HSE06, without phonons or spin–orbit coupling", "program": "dft", "known_error": "We have no test on such magnets, and in our tests on four magnetic dioxides of actinides HSE06 missed the measured gap by 0.3 eV on average."}, "notes": ["The least direct gap is taken within one spin.", "HSE06's band edges were sought on its k-mesh, at points where the ground state's bands lie at or near their edges, and where its own levels pointed to a narrower gap. So a place that symmetry doesn't fix is usually taken from those bands, and is only rough.", "HSE06 can hold up moments and open a false gap in a compound that is really a metal, as many with one d electron or a mixed valence are.", "HSE06 with spin–orbit coupling isn't set up here for magnets.", "Spin–orbit coupling, which is left out, splits a partly filled f shell, and may change this gap markedly.", "Coordinates of k are in the reciprocal axes of the conventional cell.", "The remaining notes are on the crystal's structure and ground state.", "A partly filled 5f shell has several states in r²SCAN, and a calculation can end in one that is up to 0.1 eV per atom above the lowest, with another gap and another ranking of the magnetic orders.", "r²SCAN puts the filled 5f levels of plutonium too high and the empty ones too low, which can close a gap, and then makes its magnetic order unreliable.", "Without a U, r²SCAN can turn an insulating sulfide or selenide with moments into a metal, as r²SCAN did GaV₄S₈ in our tests, though most such metals had no gap in HSE06 either.", "r²SCAN can give a metal moments that are too large, or that the real one lacks, and can choose the wrong order."], "caution": "Some of these results are doubtful; see the notes after them.", "structure": {"cell": {"a": 6.672, "b": 11.669, "c": 6.804, "beta": 109.35}, "sites": [["Li", "2a", 0, 0, 0], ["Li", "4g", 0, 0.336, 0], ["Pu", "2d", 0, 0.5, 0.5], ["Ti", "4h", 0, 0.1647, 0.5], ["Se", "4i", 0.2243, 0, 0.7457], ["Se", "8j", 0.2436, 0.1807, 0.2607]], "relaxed_in": "r²SCAN", "starting_structure": "a calculated one from the Alexandria database"}, "values": {"band_gap_eV": 0.78, "gap_type": "indirect", "valence_top_at": "near k = (0.39, 0, −0.11)", "conduction_bottom_at": "zone-boundary point k = (0, 1, 0)", "least_direct_gap_eV": 0.98, "least_direct_gap_at": "zone-boundary point k = (0, 1, 0)", "band_gap_with_spin_orbit_eV": null}, "ground_state": {"method": "r²SCAN", "program": "dft", "energy_above_hull_meV_per_atom": 33, "band_gap_eV": 0.0, "band_gap_with_spin_orbit_eV": 0.0, "magnetic_order": "ferromagnetic", "kind_of_order_is_decided_in_this_method": false}, "notes_on_the_results": {"notes": ["Both edges belong to the majority spin.", "HSE06's state is the lower of two that were found with the d or f orbitals filled differently, by 2 meV per atom.", "The structure was relaxed as a metal's, since r²SCAN leaves it no gap.", "The remaining notes are on the crystal's structure and ground state.", "The ground state's moments on plutonium are the spins alone, without the orbital moments that spin–orbit coupling brings. The real moments on plutonium, and their order, may be quite different, or they may vanish.", "The magnetic order is undecided, since the lowest states are too close to rank with confidence.", "Spin–orbit coupling takes the ground state's density of states at the Fermi level from 0.17 to 0.12 per eV per atom."]}, "run_times": {"this_property": ["HSE06 single point with band energies, 3 runs (12 atoms, 4×4×4 k-mesh, spin-polarised): from 11 min to 24 min (both of those: bands at 9 k-points) on 16 vCPUs (Intel Xeon), summing to 50 min.", "PBEsol+U single point, 2 runs (12 atoms, 12 k-points, spin-polarised): 7 to 26 s each on 4 vCPUs (AMD EPYC).", "PBEsol+U search for the lowest filling of the orbitals (12 atoms, 12 k-points, spin-polarised, light settings): 2.0 min on 4 vCPUs (AMD EPYC).", "Together these used 13 vCPU-hours."]}}